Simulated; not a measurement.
{"formula": "Sr4GaTaO8", "space_group": "Cmmm", "property": "quasiparticle band gap", "method": {"name": "G₀W₀ from r²SCAN, without phonons or spin–orbit coupling, but for the values that name the coupling", "program": "dft", "known_error": "In our tests on 47 oxides of early transition metals, G₀W₀ from r²SCAN was nearly always too wide: by 0.3 eV on average against ten band gaps, and by 1.2 against 37 edges of absorption. With Ti, V or Cr that is probably partly because our basis is incomplete."}, "notes": ["For the gap with spin–orbit coupling, each band edge is moved as the coupling moves it in r²SCAN.", "Excitons absorb light below this gap: by some tens of meV in a covalent semiconductor, by up to several tenths of an eV in an oxide, and by 1 to 4 eV where molecular ions or separate groups, such as NO₂⁻ or VO₄³⁻, hold them.", "The DFT code gives the quasiparticle levels, and our own scripts extrapolate them in plane waves and k-points and interpolate them onto a denser mesh of k-points.", "Coordinates of k are in the reciprocal axes of the conventional cell."], "caution": "Some of these results are doubtful; see the notes after them.", "values": {"band_gap_eV": 5.95, "gap_type": "indirect", "valence_top_at": "zone-boundary point k = (0, 1, 0)", "conduction_bottom_at": "zone-boundary point k = (0, 0, 0.5)", "least_direct_gap_eV": 6.17, "least_direct_gap_at": "zone-boundary point k = (0, 1, 0)", "numerical_error_eV": 0.09, "quasiparticle_weight_at_valence_top": 0.76, "quasiparticle_weight_at_conduction_bottom": 0.82, "gap_between_the_same_states_in_r²SCAN_eV": 4.16, "gap_between_the_same_states_with_bare_exchange_eV": 14.2, "band_gap_with_spin_orbit_eV": 5.93, "least_direct_gap_with_spin_orbit_eV": 6.14}, "structure": {"cell": {"a": 5.564, "b": 12.619, "c": 5.555}, "sites": [["Sr", "4i", 0, 0.3515, 0], ["Sr", "4j", 0, 0.1446, 0.5], ["Ga", "2a", 0, 0, 0], ["Ta", "2c", 0.5, 0, 0.5], ["O", "4i", 0, 0.1589, 0], ["O", "4j", 0, 0.34, 0.5], ["O", "8o", 0.2508, 0, 0.2518]], "relaxed_in": "r²SCAN", "starting_structure": "a guess, made by putting other elements into another crystal's structure, and relaxing or resizing it with learned potentials"}, "ground_state": {"method": "r²SCAN", "program": "dft", "energy_above_hull_meV_per_atom": 0, "band_gap_eV": 4.12, "band_gap_with_spin_orbit_eV": 4.1, "magnetic_order": "none"}, "notes_on_the_results": {"notes": ["In r²SCAN the valence-band top is at the zone-boundary point k = (0, 1, 0.5), where G₀W₀'s band is too near its own top to tell which is higher.", "On 36 k-points, with the screening and the empty bands cut off at 100 eV, G₀W₀'s gap is an unconverged 5.61 eV. Extrapolating the mesh, from 24 and 36 points, changes that by +0.03 eV. Extrapolating the basis, by runs with harder PAW files and cutoffs of up to 260 eV on a coarser mesh, and by a remainder that is fitted to higher cutoffs in small cells, changes it by +0.31 eV. The numerical error is about ±0.09 eV, mostly from the basis."]}, "run_times": {"this_property": ["G₀W₀@r²SCAN quasiparticle energies with their ground state, 4 runs (14 atoms): from 10 s (6 k-points, 500 bands, 100 eV screening cutoff) to 76 s (6 k-points, 1,007 bands, 165 eV screening cutoff) on 4 vCPUs (Intel Xeon), summing to 3.3 min.", "G₀W₀@r²SCAN quasiparticle energies with their ground state, 2 runs (14 atoms): 22 s (36 k-points, 500 bands, 100 eV screening cutoff) and 37 s (6 k-points, 1,925 bands, 260 eV screening cutoff) on 16 vCPUs.", "r²SCAN single point with band energies, 2 runs (14 atoms, 48 k-points): 10 s (bands at 1 k-point) and 14 s (bands at 12 k-points) on 4 vCPUs (Intel Xeon).", "r²SCAN+SOC single point with band energies (14 atoms, 48 k-points, with a search for the band edges over many further k-points): 11 s on 16 vCPUs (AMD EPYC).", "Together these used 34 vCPU-minutes."]}}